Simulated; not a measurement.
{"formula": "Ba3MnUS6", "space_group": "R-3c", "property": "magnetic ordering temperature, exchange couplings and magnons", "method": {"name": "r²SCAN linear response, with a classical Monte Carlo", "program": "The DFT code and UppASD 6.0.2", "known_error": "On insulators it came within a fifth of the measured ordering temperature for 10 of 16 in our first test, but within a quarter for only 3 of 11 in a second, where it gave 0.5 to 5 times the measured one."}, "notes": ["These values belong to the calculated collinear order, which may well not be the real one, and another order would have others.", "The spins are turned slightly, with all the electrons free to relax, and the energy is mapped on E = −Σ J e·e over pairs of unit vectors, so a positive J favours parallel spins.", "The response is on a k-mesh of 36 points, with 452 empty bands and a smearing of 0.05 eV.", "The Curie–Weiss temperature is much rougher than an ordering temperature, and can have the wrong sign where couplings compete.", "For Cr, Mn, Fe and Ni, r²SCAN's couplings are about 1.1 to 1.7 times too strong (judging by Alaei et al., arXiv:2504.15764). Classical spins order too low, which partly hides that in the temperature.", "The remaining notes are on the crystal's structure and ground state.", "A partly filled 5f shell has several states in r²SCAN, and a calculation can end in one that is up to 0.1 eV per atom above the lowest, with another gap and another ranking of the magnetic orders.", "The ground state's moments on uranium are the spins alone, without the orbital moments that spin–orbit coupling brings. The real moments on uranium, and their order, may be quite different, or they may vanish.", "r²SCAN puts the filled 5f levels of uranium too high and the empty ones too low, so the real gap may be much wider than r²SCAN's.", "With spin–orbit coupling a gap in r²SCAN+rVV10 is usually too narrow, so it needn't be nearer the real one than the gap without.", "r²SCAN+rVV10 can choose the wrong magnetic order, or give one to a crystal that really has none."], "caution": "Some of these results are doubtful; see the notes after them.", "structure": {"cell": {"a": 12.041, "c": 13.624}, "sites": [["Ba", "18e", 0.3802, 0, 0.25], ["Mn", "6b", 0, 0, 0], ["U", "6a", 0, 0, 0.25], ["S", "36f", 0.0258, 0.1805, 0.3825]], "relaxed_in": "r²SCAN+rVV10", "starting_structure": "a calculated one from the Materials Project"}, "values": {"neel_temperature_K": null}, "ground_state": {"method": "r²SCAN+rVV10", "program": "dft", "energy_above_hull_meV_per_atom": 0, "magnetic_order": "antiferromagnetic", "kind_of_order_is_decided_in_this_method": false}, "notes_on_the_results": {"notes": ["Because of the f moments of U, none of the figures below is given as a value.", "In this calculation it is an insulator. Its spins are Mn 4.87 and U 1.90 μB, with what they induce around them. Spin–orbit coupling is left out, and the functional describes the f moments of U badly, so what follows may be far from the truth.", "The chief couplings in meV, each with the first atom's number of such neighbours and how their spins lie: Mn–U −16.1 (2 at 3.41 Å, opposed), +0.13 (6 at 7.04 Å, 33% opposed); Mn–Mn −1.2 (2 at 6.81 Å, parallel).", "All of one atom's couplings add up to: Mn +31.3, U +33.4 meV. In such a sum each counts as positive where it favours this order. The model fades them out between 7 and 14 Å, and each sum is of the faded ones, though the chief couplings are given whole. In the model, parallel spins lie 33 meV per spin above this order, with the structure held.", "Cooled in UppASD, the model ends in a spiral or canted state, 0.21 meV per spin below this order. That gain is 1.3% of the cooled state's energy. In that state the Mn–U pairs at 7.04 Å that are opposed in this order have a mean cosine of +0.50, and the Mn–Mn pairs at 8.30 Å that are parallel in this order have a mean cosine of −0.50.", "In a classical Monte Carlo (UppASD) the cooled state orders at 27 K, against 127 K in mean field. That state isn't the collinear order that was calculated. The Curie–Weiss temperature is −99 K.", "With the same couplings, quantum spins that all had one S would have mean-field and Curie–Weiss temperatures (S + 1)/S times as large as these classical ones. But the model's moments differ in size, and if the real spins do too, no such factor holds.", "The remaining notes are on the crystal's structure and ground state.", "The magnetic order is undecided, since the states that were compared may fill their orbitals differently.", "The ground state's band edges weren't searched for again with spin–orbit coupling, so its gap with that may be too wide."]}, "run_times": {"this_property": ["r²SCAN single point (44 atoms, 16 k-points, spin-polarised, light settings): 71 s on 16 vCPUs (AMD EPYC).", "r²SCAN single point with exchange couplings (44 atoms, 36 k-points, spin-polarised): 35 min on 32 vCPUs (Intel Xeon).", "UppASD, classical Heisenberg Monte Carlo temperature scan with the model's ground state (8 spins and 344 couplings per cell, supercells of some thousands of spins): 47 s on 16 vCPUs (AMD EPYC).", "Together these used 19 vCPU-hours."]}}